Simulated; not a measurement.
{"formula": "Ba4Sb2O9", "space_group": "P6_3/m", "property": "Mössbauer parameters", "of": {"nucleus": "121Sb"}, "method": {"name": "r²SCAN", "program": "dft", "known_error": "In our tests its isomer shifts missed 16 measured ones by 0.5 mm/s on average, and its quadrupole couplings missed 83 measured ones of various elements, three of them Sb's, by 10% in the median."}, "notes": ["The parameters are for atoms at rest. Velocities are for the γ ray of 37.13 keV. The coupling is eQVzz, for the ground level's tabulated quadrupole moment Q of −543 mb (Stone, IAEA, INDC(NDS)-0833, 2021).", "The isomer shift is against InSb, from the density at the nucleus by a straight line that is fitted to the measured shifts of 16 sites. In our tests that line put InSb itself at +0.47 mm/s, and not at zero. How well it ranks similar crystals hasn't been tested.", "Spin–orbit coupling is left out, which can move the gradients at and beside Sb. In our tests it moved some heavy elements' by next to nothing, and Bi's in Bi₂Se₃ by over half.", "The remaining notes are on the crystal's structure and ground state.", "The gap in r²SCAN is typically 20 to 30% too narrow, by our tests."], "structure": {"cell": {"a": 6.102, "c": 16.468}, "sites": [["Ba", "2a", 0, 0, 0.25], ["Ba", "2b", 0, 0, 0], ["Ba", "4f", "1/3", "2/3", 0.1258], ["Sb", "4f", "1/3", "2/3", 0.6613], ["O", "6h", 0.4785, 0.0497, 0.25], ["O", "12i", 0.1104, 0.3529, 0.6072]], "relaxed_in": "r²SCAN", "starting_structure": "a guess, made by putting other elements into another crystal's structure, and relaxing or resizing it with learned potentials"}, "values": {"sites": {"Sb": {"isomer_shift_mm_per_s": 7.39, "quadrupole_coupling_mm_per_s": -3.69, "Vzz_1e21_V_per_m2": 8.41, "asymmetry": 0, "Vzz_axis": "along c"}}}, "ground_state": {"method": "r²SCAN", "program": "dft", "energy_above_hull_meV_per_atom": 0, "magnetic_order": "none"}, "notes_on_the_results": {"notes": ["By Löwdin's projections, Sb's valence shell holds 0.99 s and 1.82 p electrons, of which the p orbital along the axis of Vzz holds 0.60 electrons, and the two across it 0.61 each on average. These counts move charge from anions to cations, so they compare only between sites with like neighbours, and to about 0.03 electron. In our tests an imbalance of under 0.2 electron followed the gradient poorly. In a few test crystals an s electron was worth about −19 mm/s of shift, and a p electron +1."]}, "run_times": {"this_property": ["r²SCAN single point with electric field gradients (30 atoms, 108 k-points): 10 s on 16 vCPUs (AMD EPYC).", "r²SCAN single point (30 atoms, 108 k-points): 18 s on 16 vCPUs (AMD EPYC).", "Together these used 7.5 vCPU-minutes."]}}